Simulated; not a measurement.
{"formula": "NbB", "space_group": "Cmcm", "property": "lattice thermal conductivity", "of": {"temperature_K": 300}, "method": {"name": "the phonons' Boltzmann equation with three-phonon, four-phonon and isotope scattering but none by electrons, and wave-like tunnelling between branches, on forces from r²SCAN", "program": "The DFT code, phono3py 4.13 and FourPhonon 1.3, with our own scripts for the force constants", "known_error": "In our test on six metals, against the lattice's part in published calculations that have the electrons' scattering, three came within 15% and three were about 2 to 4 times too high, and four carbides and nitrides that we checked for their high values were 4 to 9 times too high."}, "notes": ["The conductivity is a mean over directions, for the perfect lattice as it is at 0 K, whether or not that survives to this temperature.", "The force constants were fitted to the forces in 128 randomly displaced supercells, without the long-range forces of Born charges, which need a gap.", "In r²SCAN the crystal has no gap, or one of under 0.1 eV. Heat that electrons carry, which is most of a good metal's, is left out, and so is their scattering of phonons. In our test, InAs, InSb and black phosphorus, whose calculated gaps are under 0.1 eV, came within 13% of their measured conductivities. Cu, TiC and θ-TaN came within 15% of the lattice's part in published calculations that have that scattering, but W was 4 times as high. Al was about 2 to 3.5 times as high as published even without it.", "The strongest bonds set the cubic forces' share, which says little of a loosely held atom.", "The carriers' medians are weighted by the heat that each mode carries, and that of the free path needn't be the product of the other two. These medians follow whichever modes still carry the heat, so more scattering can raise them.", "Branches are counted from the lowest at each wavevector.", "The phonons' mesh has 4,046 wavevectors, and a listed mode's share of the heat is that of all its equivalent wavevectors together. The modes nearest Γ also stand for the longer waves that the mesh misses, so their shares, and those of the lowest frequencies, depend on the mesh.", "The grains' walls are taken to scatter every phonon.", "The heat capacity and the diffusivity too are the vibrations' alone.", "The supercells' electrons are smeared by 0.2 eV, which weakens any anomaly that comes from the Fermi surface.", "Wavevectors q are in the reciprocal axes of the conventional cell."], "caution": "Some of these results are doubtful; see the notes after them.", "values": {"conductivity_W_per_m_K": 230, "conductivity_by_axis_W_per_m_K": {"a": 290, "b": 190, "c": 220}, "isotopically_pure_conductivity_W_per_m_K": 240, "conductivity_in_100_nm_grains_W_per_m_K": 49, "lattice_thermal_diffusivity_mm2_per_s": 88, "isochoric_heat_capacity_MJ_per_m3_K": 2.66, "heat_carriers": {"median_free_path_nm": 510, "median_speed_km_per_s": 3.9, "median_lifetime_ps": 120, "percent_of_heat_capacity_that_carries_half_the_heat": 3.8}, "frequency_below_which_heat_is_carried_cm-1": {"50%": 175, "90%": 209}, "percent_of_heat_by_frequency_cm-1": {"0 to 150": 27, "150 to 175": 23, "175 to 200": 33, "200 to 225": 12, "over 225": 4}, "percent_of_heat_by_branch": {"1": 31, "2": 34, "3": 30, "4": 3, "5": 2, "6": 1, "7 to 12": 0}, "modes_that_carry_the_most_heat": [{"branch": 3, "at": "q = (3/17, 1/7, 1/17)", "equivalent_wavevectors": 8, "frequency_cm-1": 154, "speed_km_per_s": 6.6, "lifetime_ps": 200, "percent_of_heat": 0.8}, {"branch": 3, "at": "q = (2/17, 1/7, 2/17)", "equivalent_wavevectors": 8, "frequency_cm-1": 148, "speed_km_per_s": 7.0, "lifetime_ps": 160, "percent_of_heat": 0.8}, {"branch": 3, "at": "q = (2/17, 1/7, 3/17)", "equivalent_wavevectors": 8, "frequency_cm-1": 179, "speed_km_per_s": 6.1, "lifetime_ps": 200, "percent_of_heat": 0.7}, {"branch": 3, "at": "q = (3/17, 1/7, 2/17)", "equivalent_wavevectors": 8, "frequency_cm-1": 176, "speed_km_per_s": 6.0, "lifetime_ps": 200, "percent_of_heat": 0.7}, {"branch": 3, "at": "q = (2/17, 2/7, 1/17)", "equivalent_wavevectors": 8, "frequency_cm-1": 140, "speed_km_per_s": 7.1, "lifetime_ps": 140, "percent_of_heat": 0.7}, {"branch": 3, "at": "q = (3/17, 2/7, 1/17)", "equivalent_wavevectors": 8, "frequency_cm-1": 170, "speed_km_per_s": 6.2, "lifetime_ps": 190, "percent_of_heat": 0.7}, {"branch": 3, "at": "q = (2/17, 2/7, 2/17)", "equivalent_wavevectors": 8, "frequency_cm-1": 163, "speed_km_per_s": 6.5, "lifetime_ps": 160, "percent_of_heat": 0.6}, {"branch": 3, "at": "q = (1/17, 2/7, 3/17)", "equivalent_wavevectors": 8, "frequency_cm-1": 174, "speed_km_per_s": 6.4, "lifetime_ps": 150, "percent_of_heat": 0.6}], "heat_capacity_weighted_anharmonic_linewidth_percent_of_frequency": 0.17, "cubic_forces_at_classical_thermal_displacements_percent_of_harmonic": 10, "four_phonon_percent_of_heat_carrying_phonons_scattering": 10, "tunnelling_percent_of_conductivity": 0}, "measured": ["Measured: thermal conductivity 15.6 W/(m K) (300 K).", "Measured: thermal conductivity 15.6 W/(m K) (δ, CrB type)."], "structure": {"cell": {"a": 3.299, "b": 8.744, "c": 3.166}, "sites": [["Nb", "4c", 0, 0.1453, 0.25], ["B", "4c", 0, 0.4417, 0.25]], "relaxed_in": "r²SCAN", "starting_structure": "a measured one from the Crystallography Open Database"}, "ground_state": {"method": "r²SCAN", "program": "dft", "energy_above_hull_meV_per_atom": 0, "magnetic_order": "none"}, "notes_on_the_results": {"notes": ["Its phonons live so long that scattering by electrons, which is left out, may well dominate. So the conductivity may be several times too high, and fall too fast with temperature.", "The conductivity would be 14% higher without four-phonon scattering, and 12% lower in the relaxation-time approximation.", "Our own correction for the longest sound waves, which phono3py's mesh samples poorly, gives 2% of the conductivity.", "A separate calculation of its harmonic spectrum, by frozen waves, found no imaginary mode at its own wavevectors."]}, "run_times": {"this_property": ["Drawing of randomly displaced supercells: 1 s on 4 vCPUs (Intel Xeon).", "r²SCAN single point, 118 runs: from 5 s (24 atoms, 72 k-points) to 50 s (32 atoms, 120 k-points) on 16 vCPUs, summing to 29 min.", "r²SCAN single point, 14 runs (16 atoms): from 8 s (96 k-points) to 10 s (100 k-points) on 4 vCPUs (AMD EPYC), summing to 2.2 min.", "phono3py and FourPhonon, phonon Boltzmann transport with three-phonon scattering and randomly sampled four-phonon processes, after a fit of force constants to given forces (4 atoms, 4,046 three-phonon q-points): 7.2 min on 16 vCPUs (AMD EPYC).", "Together these used 9.8 vCPU-hours."]}}